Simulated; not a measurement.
{"step": "a step that breaks Al92–O147 and O156–H222 and forms Al98–F221 and O147–H222, which the search gave in place of Al–O + HF → Al–F + H–O", "site": "one of the stack's own Al–O bonds", "place": "1.8 Å into the amorphous Al₂O₃ from interface 1, monolayer WSe₂ under amorphous Al₂O₃", "stack": "amorphous Al₂O₃ on monolayer WSe₂", "model": "The clean cell has 220 atoms and is 13.2 × 11.4 Å in the plane. It repeats 6 Å of monolayer WSe₂ and 13 Å of amorphous Al₂O₃, with no vacuum. The periodic stack alternates unstrained monolayer WSe₂ with amorphous Al₂O₃, whose outermost O atoms are 11 Å apart, across van der Waals gaps. The oxide's faces have 2.7 H atoms per nm², in six hydroxyl groups and one water molecule that is bound to Al. The oxide was melted and quenched alone, between flat walls, on the learned potential NEP89, and then annealed on the learned potential PET-MAD, while a restraint kept the film from polarising along the normal. This one was chosen from 8 that r²SCAN+rVV10 relaxed, by their energies, gaps, built-in fields and odd coordinations. r²SCAN+rVV10 aged it by keeping whichever of 126 local disturbances lowered it, and relaxed its atoms and its period. It is one model of many possible local structures.", "method": "Plane-wave PAW DFT in our DFT code, with waves that fade out about a cutoff of 510 eV and end at 561, the one k-point (¼, ¼, ¼) and 0.01 eV of Gaussian smearing. A model of springs sketched routes for this step, with its possible partners and the sides from which they meet. PET-MAD and another learned potential followed those, and proposed 2 routes. The meta-GGA r²SCAN took a single point at each one's top, and relaxed the ends of each, with all atoms free in a fixed lattice. It ran a climbing-image nudged elastic band of five inner images on 1 of them. The screened hybrid HSE06 then relaxed that route's ends and band again. The values in the double range-separated hybrid HISS are single points on HSE06's structures. The values in the GGA RPBE are single points on r²SCAN's structures. In this stack r²SCAN has rVV10 and HSE06 has D3(BJ), and the others have no dispersion. The periodic images of each stage's fitted dipole are removed by this study's own model of layered dielectrics. In the model that corrects for periodic images, the sheet has its bulk crystal's permittivities over one layer's spacing, and a further 0.6 Å of vacuum, with smoothed edges, parts it from the insulator on each side. That width was fitted to the far atoms' potentials in 58 charged states of such stacks with glasses, and in five with h-BN. Every functional's start, top and end were solved with a search for lower electronic states. This is one step at one site of one model, and another mechanism can be lower. The energies have no vibrations, tunnelling or temperature.", "known_errors": "Against 10 measured activation energies of H₂'s reaction with dangling bonds and of the H's loss, with zero-point terms, HSE06 was 0.35 eV off on average (16% of their size). That missed our marks, but beat predicting no change between like cases. The others' mean misses were: HISS 0.36 eV (17%), r²SCAN 0.39 eV (18%). At the Si and Ge of a channel, its barriers counted from H₂ in the gas were on average 0.33 eV too low (21%), and its energies to free an H atom 0.48 eV too high (18%). Some of the measured barriers count from H₂ dissolved in the oxide, which could move that first error by 0.1 eV (6%) either way. Those are all in Si, SiGe, SiC or SiO₂, and no other material's, passivant's or step's energy was checked. In 162 cases drawn at random, a wider search from another seed found a top over 0.1 eV lower in r²SCAN for 11, by up to 1.05 eV (65% of its barrier). In 124 cases, VASP's r²SCAN barrier on the same structures differed by 0.01 eV on average (0.9%).", "notes": ["The path was begun for the named step, so a more direct one between these ends can be much lower.", "In HSE06 and r²SCAN the step between the relaxed ends differs from its name, as O156–H222 also breaks and F221–H222 is parted at both ends.", "In HSE06 and r²SCAN no part of the molecule ends on the bond's own Al92.", "In HSE06 the program warned that an end may lie above its minimum, which would make the barrier from it too low.", "In HSE06 and r²SCAN an atom over 5 Å away moves by over 0.4 Å between the ends, so the energies may include a change in the stack itself.", "In r²SCAN the top is that of the reactants' approach, and O156–H222 breaks between later images, so no rates are given."], "conventions": "The reaction energy is the end's less the start's. Each is this route's own local minimum, with the reactants or the products side by side, and their lowest form can lie well under it. Atoms keep their numbers in the clean stack, but for added ones and the site's own H, which follow those, and z runs across the layers. Each near atom is given in one periodic image, so a bond may cross the cell's edge. An IAO charge is an atom's charge in our DFT code's intrinsic atomic orbitals.", "bonds_in_HSE06": {"broken": ["Al92–O147", "O156–H222"], "formed": ["Al98–F221", "O147–H222"]}, "barrier_eV": {"HSE06": 0.75, "HISS": 0.78, "r²SCAN": 0.67, "RPBE": 0.59}, "reverse_barrier_eV": {"HSE06": 0.08, "HISS": 0.06, "r²SCAN": 0.1, "RPBE": 0.01}, "reaction_energy_eV": {"HSE06": 0.67, "HISS": 0.73, "r²SCAN": 0.57, "RPBE": 0.58}, "eV over the neutral site alone and HF in the gas": {"start": {"HSE06": -1.42, "HISS": -1.33, "r²SCAN": -1.49, "RPBE": -0.53}, "top": {"HSE06": -0.67, "HISS": -0.55, "r²SCAN": -0.82, "RPBE": 0.06}, "end": {"HSE06": -0.75, "HISS": -0.61, "r²SCAN": -0.92, "RPBE": 0.05}}, "agreement_of_the_functionals": {"spread_of_the_barrier": "0.19 eV, or 25% of HSE06's barrier", "all_give_the_reaction_energy_one_sign": true}, "paths": {"HSE06": {"distance_along_it_angstrom": [0.0, 1.93, 5.21, 7.09, 8.72, 10.8, 12.94], "uncorrected_energy_eV": [0.0, 0.05, 0.13, 0.5, 0.63, 0.75, 0.67], "lengths_angstrom": {"Al92–O147": [1.87, 1.87, 1.88, 1.95, 2.78, 3.22, 3.47], "Al92–F221": [3.97, 3.98, 3.88, 3.53, 3.43, 3.28, 3.08], "Al98–F221": [3.16, 3.16, 3.15, 2.92, 2.1, 2.05, 1.93], "O147–H222": [3.08, 3.04, 3.09, 2.52, 2.28, 1.73, 1.01], "O156–H222": [0.99, 1.0, 0.99, 0.98, 0.98, 1.0, 1.58], "F221–H222": [1.46, 1.43, 1.51, 2.48, 2.7, 2.8, 2.72]}}, "r²SCAN": {"distance_along_it_angstrom": [0.0, 1.65, 3.42, 4.81, 6.36, 7.6, 8.49], "uncorrected_energy_eV": [0.0, 0.29, 0.66, 0.57, 0.67, 0.64, 0.58], "lengths_angstrom": {"Al92–O147": [1.88, 1.88, 2.12, 2.85, 3.18, 3.45, 3.43], "Al92–F221": [3.97, 3.91, 3.35, 3.43, 3.3, 3.12, 3.1], "Al98–F221": [3.14, 3.11, 2.34, 1.99, 2.05, 2.0, 1.94], "O147–H222": [3.08, 2.62, 2.58, 2.23, 1.76, 1.47, 1.01], "O156–H222": [1.0, 0.98, 0.99, 0.98, 1.0, 1.05, 1.61], "F221–H222": [1.45, 1.79, 2.46, 2.75, 2.79, 2.84, 2.72]}}}, "hydrogen's_vibrations_in_r²SCAN": {"moving_atoms_with_all_others_held": ["H222"], "harmonic_modes_per_cm": {"start": [714, 1317, 2957], "top": [888, 1307, 2914], "end": [884, 1260, 2721]}, "note": "The top's unstable mode needs atoms that are held here, so it isn't among these, and the top's zero-point term keeps a mode too many.", "zero_point_energy_to_add_eV": {"barrier": {"H": 0.008, "D": 0.005}, "reverse_barrier": {"H": 0.015, "D": 0.011}, "reaction_energy": {"H": -0.008, "D": -0.005}}}, "rates": {"about": "Estimates as (kT/h) exp(−barrier/kT), with any zero-point term above, and with no entropy or tunnelling. They are for atoms that already lie as at that end, so the supply of a reactant isn't in them. A barrier under 0.15 eV has none, nor has a path with no top between its ends, or an end that is held or that lies over a dip. The isotope ratio is from the harmonic partition functions of the modes above. An error of 0.1 eV is a factor of 18 at 125 °C, and of 6 at 400 °C.", "forward at 125 °C": {"log10_per_second": {"HSE06": 3.3, "HISS": 2.9}, "spread_in_decades": 0.4, "rate_over_that_with_D_for_every_moving_H": 1.0}, "forward at 400 °C": {"log10_per_second": {"HSE06": 7.5, "HISS": 7.2}, "spread_in_decades": 0.3, "rate_over_that_with_D_for_every_moving_H": 1.0}}, "electrons_in_HSE06": {"gap of monolayer WSe₂, eV": 1.75, "start": {"iao_charges": {"F221": -0.57, "H222": 0.39, "Al92": 1.32, "O147": -0.93}}, "top": {"iao_charges": {"F221": -0.53, "H222": 0.38, "Al92": 1.35, "O147": -0.95}}, "end": {"iao_charges": {"F221": -0.52, "H222": 0.38, "Al92": 1.35, "O147": -0.81}}}, "ends_in_HSE06": {"start": [{"atom": "F221", "bonds_angstrom": {"Al106": 1.748}}, {"atom": "H222", "bonds_angstrom": {"O156": 0.994}}, {"atom": "Al92", "bonds_angstrom": {"O114": 1.728, "O208": 1.802, "O147": 1.874, "O116": 1.92, "O115": 1.99}}, {"atom": "O147", "bonds_angstrom": {"Al98": 1.696, "Al106": 1.738, "Al92": 1.874}, "bond_angles_degrees": [102.8, 114.6, 141.8]}], "end": [{"atom": "F221", "bonds_angstrom": {"Al106": 1.834, "Al98": 1.933}, "bond_angles_degrees": [99.3]}, {"atom": "H222", "bonds_angstrom": {"O147": 1.012}}, {"atom": "Al92", "bonds_angstrom": {"O114": 1.694, "O208": 1.776, "O116": 1.819, "O115": 1.834}, "bond_angles_degrees": [92.0, 98.1, 110.2, 114.9, 115.2, 127.5]}, {"atom": "O147", "bonds_angstrom": {"H222": 1.012, "Al106": 1.772, "Al98": 1.847}, "bond_angles_degrees": [99.8, 103.9, 105.0]}]}, "near_atoms_in_HSE06_angstrom": {"start": {"H222": [0.32, 0.43, -1.3], "O156": [0.94, 0.78, -0.61], "O147": [-1.81, -1.64, -0.51], "O176": [-1.48, 1.06, 0.58], "Al65": [2.11, -0.55, -0.46], "Al63": [0.04, 2.29, -0.04], "Al106": [-0.45, -2.06, -1.5], "Al98": [-2.57, -0.31, 0.22], "O184": [1.33, -2.03, -1.18], "O117": [2.25, -0.91, 1.28], "F221": [-0.49, -0.44, -2.15], "Al110": [1.08, -2.0, 2.2], "O157": [-1.42, 2.81, -1.0], "O174": [-0.62, -1.73, 2.73], "O191": [0.64, -3.2, 0.88], "O193": [-3.13, -0.92, 1.73], "O128": [-3.77, 0.71, -0.61], "O116": [-1.17, -3.76, -1.3], "Se4": [1.05, 0.72, -4.17], "Se30": [-0.62, -2.2, -4.23], "Al78": [-0.29, -4.49, 0.06], "Se33": [-2.29, 0.7, -4.16], "O208": [-2.48, -3.65, 1.17], "Al92": [-2.85, -3.21, -0.54], "O114": [-4.3, -2.28, -0.66], "O115": [-3.91, -4.76, -1.17], "H213": [-3.44, -5.6, -1.24]}, "top, those over 0.1 Å from the start": {"H222": [0.0, 0.0, 0.0], "O156": [0.69, 0.58, -0.43], "O147": [-1.04, -1.35, 0.31], "O176": [-1.62, 1.16, 0.48], "Al65": [2.03, -0.62, -0.46], "Al63": [-0.1, 2.25, -0.11], "Al106": [-0.59, -2.05, -1.2], "Al98": [-2.48, -0.37, 0.0], "O184": [1.22, -2.08, -1.23], "O117": [2.18, -1.03, 1.27], "F221": [-1.86, -0.96, -1.86], "Al110": [0.98, -2.09, 2.18], "O157": [-1.54, 2.88, -1.06], "O174": [-0.7, -1.91, 2.83], "O191": [0.61, -3.34, 0.89], "O193": [-3.26, -0.92, 1.48], "O128": [-3.83, 0.66, -0.69], "O116": [-1.38, -3.68, -1.14], "Se4": [1.37, 1.05, -4.08], "Se30": [-0.28, -1.84, -4.14], "Al78": [-0.37, -4.56, 0.09], "Se33": [-1.95, 1.07, -4.11], "O208": [-2.6, -3.76, 1.19], "Al92": [-3.09, -3.69, -0.53], "O114": [-4.26, -2.48, -0.73], "O115": [-4.06, -5.12, -1.15], "H213": [-3.73, -6.05, -1.09]}, "end, those over 0.1 Å from the start": {"H222": [-0.18, -0.37, 0.12], "O156": [0.83, 0.66, -0.53], "O147": [-0.77, -1.18, 0.18], "O176": [-1.59, 1.14, 0.51], "Al63": [0.01, 2.19, -0.16], "Al106": [-0.5, -2.02, -1.35], "Al98": [-2.42, -0.37, 0.0], "O184": [1.29, -2.07, -1.27], "O117": [2.24, -1.01, 1.24], "F221": [-2.02, -1.07, -1.75], "O174": [-0.65, -1.86, 2.78], "O193": [-3.1, -1.07, 1.46], "O116": [-1.33, -3.61, -1.12], "Se4": [1.19, 0.96, -4.04], "Se30": [-0.45, -1.93, -4.08], "Se33": [-2.14, 0.97, -4.06], "O208": [-2.54, -3.77, 1.16], "Al92": [-3.05, -3.7, -0.54], "O114": [-4.26, -2.53, -0.74], "O115": [-3.99, -5.15, -1.14], "H213": [-3.68, -6.09, -1.07]}}, "run_times": ["r²SCAN relaxation in our DFT code (220 atoms): 133 s on 16 vCPUs (AMD EPYC).", "r²SCAN single point with a search for lower states in our DFT code (220 atoms): 331 s on 16 vCPUs (AMD EPYC).", "sketches of the reaction's routes from a model of springs: 4 s on 2 vCPUs (AMD EPYC).", "searches for saddles and their ends with a learned potential, and not DFT (222 atoms): 115 s on one shared H100.", "r²SCAN single point in our DFT code, 2 runs (222 atoms): 36 to 38 s each on 16 vCPUs (AMD EPYC).", "r²SCAN relaxation of a reaction's end in our DFT code, 2 runs (222 atoms): 179 to 272 s each on 16 vCPUs (AMD EPYC 9755, Intel Xeon).", "search of the reaction's routes with the learned potential PET-MAD (222 atoms): 945 s on 16 vCPUs (Intel Xeon).", "r²SCAN relaxation of a reaction's end in our DFT code, 4 runs (222 atoms): 15 to 24 s each on one H100.", "r²SCAN elastic band in our DFT code, 2 runs (222 atoms): 37 to 75 s each on one H100.", "r²SCAN single point with a search for lower states in our DFT code, 3 runs (222 atoms): 20 to 21 s each on one H100.", "HSE06 relaxation in our DFT code (220 atoms): 34 s on one H200.", "HSE06 single point with a search for lower states in our DFT code (220 atoms): 45 s on one H200.", "HSE06 relaxation of a reaction's end in our DFT code, 2 runs (222 atoms): 21 to 26 s each on one H100.", "HSE06 elastic band in our DFT code (222 atoms): 127 s on one H100.", "HSE06 single point with a search for lower states in our DFT code, 3 runs (222 atoms): 40 to 41 s each on one H100.", "HISS single point with a search for lower states in our DFT code, 4 runs (220 to 222 atoms): 63 to 72 s each on one H100.", "RPBE single point with a search for lower states in our DFT code, 3 runs (222 atoms): 11 s each on one H100.", "RPBE single point with a search for lower states in our DFT code (220 atoms): 121 s on 16 vCPUs (AMD EPYC).", "r²SCAN displacements of hydrogen in our DFT code, 3 runs (222 atoms): 247 to 258 s each on 16 vCPUs (AMD EPYC 9755)."]}